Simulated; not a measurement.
{"material": "amorphous La₈₉Al₁₁ oxide", "nominal_atomic_percent": {"Al": 4.4, "La": 35.6, "O": 60.0}, "how_its_cells_were_made": "The learned potential PET-MAD-S 1.6 cooled 6 melts of about 100 atoms (starting temperature 3600 to 4100 K) at 80 to 270 K/ps, with its pressure corrected to DFT's, to 45% of their starting temperature, and then to 300 K in a few ps. VASP, in r²SCAN+rVV10 without spin, then relaxed each glass's atoms and volume at 0 K. Springs kept the hot anions from pairing. So fast a quench leaves more disorder than a real glass has, and the composition may really crystallise or unmix.", "cell": "Number 1 of 6. One cell's values scatter about the glass's.", "atoms_in_the_cell": {"Al": 4, "La": 36, "O": 60}, "structure": {"method": "A learned potential's quench, last relaxed in r²SCAN+rVV10 by our DFT code.", "cubic_cell_side_angstrom": 11.844, "positions_angstrom": {"Al": [[5.33, 10.3, 2.31], [10.25, 5.5, 1.04], [7.77, 9.3, 3.86], [9.01, 4.89, 7.01]], "La": [[1.58, 7.53, 9.34], [6.58, 1.22, 3.32], [10.55, 10.98, 4.19], [3.24, 10.88, 9.84], [4.76, 7.96, 4.53], [5.26, 7.84, 8.46], [2.3, 11.52, 2.63], [3.26, 4.19, 8.87], [5.93, 4.75, 2.56], [11.47, 4.5, 9.89], [0.59, 1.45, 11.63], [7.17, 10.7, 6.98], [0.19, 8.77, 0.47], [0.7, 7.44, 3.65], [5.98, 1.75, 9.13], [9.72, 11.19, 1.04], [6.89, 10.58, 10.79], [1.79, 9.71, 6.47], [7.95, 7.8, 1.14], [4.06, 8.09, 0.34], [4.26, 1.93, 0.51], [2.08, 5.12, 0.57], [8.66, 2.68, 0.45], [6.35, 5.13, 10.64], [9.98, 8.15, 6.54], [8.98, 5.75, 4.06], [9.3, 7.44, 9.82], [10.76, 10.7, 8.93], [0.62, 1.33, 6.7], [11.47, 2.99, 2.91], [8.97, 2.04, 5.42], [0.29, 4.84, 6.31], [2.93, 3.73, 3.96], [6.0, 4.35, 6.2], [4.28, 0.96, 6.09], [9.29, 2.0, 8.77]], "O": [[9.97, 4.17, 5.62], [5.11, 0.38, 10.75], [9.46, 4.33, 2.19], [1.68, 3.43, 10.61], [2.0, 3.16, 6.1], [10.72, 1.49, 1.34], [3.87, 9.35, 2.55], [7.31, 7.59, 3.53], [8.0, 6.07, 6.23], [6.42, 2.79, 1.45], [11.38, 11.13, 11.12], [0.95, 4.96, 3.76], [11.3, 1.43, 4.67], [2.53, 0.24, 0.16], [5.72, 8.78, 6.41], [10.37, 6.99, 1.96], [6.3, 10.26, 3.78], [7.95, 0.42, 0.28], [11.64, 4.5, 0.64], [8.68, 9.72, 5.31], [8.99, 5.69, 11.62], [5.97, 6.38, 0.87], [2.33, 11.67, 5.12], [3.83, 4.17, 1.76], [7.43, 3.75, 4.31], [10.04, 5.74, 8.14], [11.69, 8.74, 8.13], [3.32, 6.27, 10.65], [5.2, 5.51, 8.31], [1.3, 5.43, 8.33], [4.95, 11.6, 7.91], [11.58, 6.98, 10.76], [10.92, 6.62, 5.11], [2.11, 9.1, 11.09], [2.49, 7.95, 5.06], [1.8, 7.28, 1.47], [1.75, 2.09, 2.29], [6.19, 9.49, 1.02], [6.82, 0.88, 5.8], [11.65, 9.33, 5.28], [7.65, 3.16, 10.24], [4.91, 9.32, 10.34], [4.74, 5.54, 4.5], [4.73, 3.32, 10.49], [8.78, 9.28, 8.31], [8.96, 9.63, 2.62], [4.76, 0.13, 2.2], [9.11, 9.23, 11.46], [11.32, 3.06, 7.86], [7.81, 0.13, 8.99], [0.26, 10.28, 2.4], [4.84, 2.5, 4.39], [10.47, 2.46, 10.59], [7.04, 7.27, 10.02], [1.24, 11.49, 8.26], [8.83, 0.79, 3.45], [8.02, 3.48, 7.38], [10.18, 0.36, 7.11], [4.64, 2.77, 7.48], [3.08, 8.87, 8.21]]}}, "density": {"method": "The volume that VASP's r²SCAN+rVV10 gave after the learned potential's quench.", "known_error": "It was 4% from the measured density (root mean square) in 45 oxide glasses and dense films.", "g_per_cm3": 6.07}, "thermal_conductivity": {"method": "Calculated by the harmonic theory of Allen and Feldman, in r²SCAN+rVV10 without spin, by our plane-wave PAW DFT code. That relaxed the cell's atoms again at its volume, to 0.003 eV/Å, and found its force constants by perturbation theory, at 500 eV and Γ. They were interpolated to 4×4×4 wavevectors, with the long-ranged forces of the Born charges. A mode's diffusivity sums its couplings to the others by the heat flux, and we gave that sum's delta function a Gaussian's standard deviation of 0.8 meV, which is four spacings of the lower half of the modes. The modes have Bose–Einstein statistics, and the structure is frozen at every temperature. Anharmonicity, the long free paths of sound waves, any electrons' heat and a film's interfaces are left out.", "known_error": "It usually reads low, and it failed its check on films. For about 55 bulk oxide glasses at room temperature, it gave a median 0.8 of the measured value, and 0.65 to 1.1 for eight in ten. About a quarter of those were measured as diffusivities, which we multiplied by our own heat capacities. For 19 oxide and nitride films the median was 0.8 too, but that range was 0.5 to 1.6, and it predicted the changes between one laboratory's films no better than assuming none. In–Zn and In–Ga–Zn oxides read 0.45 to 0.75, and no oxide of Hf or Zr could be checked. Other temperatures are nearly unchecked, and the cold values can be much lower still, as Si₃N₄'s was at 100 K.", "at_300_k_w_per_m_k": 0.708, "along_x_y_and_z_at_300_k_w_per_m_k": [0.734, 0.684, 0.705], "by_temperature_w_per_m_k": {"100 K": 0.43, "150 K": 0.554, "200 K": 0.63, "250 K": 0.677, "300 K": 0.708, "400 K": 0.742, "500 K": 0.76, "600 K": 0.771}}, "dielectric_response": {"method": "Perturbation theory in r²SCAN+rVV10 by our DFT code, on a shifted 2×2×2 mesh, with the ions' part from the harmonic modes at Γ. One soft mode can dominate that part in a cell.", "known_error": "These weren't themselves checked against measurements. In 356 oxide cells both constants were a median 2% above those of a method in VASP, whose static constant erred by about 25% against measured oxides. That one was 1.6 to 1.8 times too high for five of nine films with much La or Zr, and only 0.4 to 0.6 of the four highest measured constants, those of Nb₂O₅, SrTa₂O₆, LaLuO₃ and a bismuth borate.", "electronic_dielectric_constant": 4.22, "static_dielectric_constant": 25.9, "mean_born_charges_e": {"Al": 2.55, "La": 4.05, "O": -2.6}}, "notes_on_the_results": {"remarks": ["1 of the 6 melts showed Bragg peaks at first, and ended amorphous only when cooled again, faster."]}, "run_times": ["r²SCAN+rVV10 relaxation, perturbation theory with a field and Allen–Feldman sums in our DFT code (100 atoms): 723 s on 16 vCPUs (AMD EPYC)."]}